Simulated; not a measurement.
{"series": "On fluorinated rutile SnO₂(110), with 9.3 F per nm², one Sn atom takes 3 of an anionic ligand in exchange for the surface's halide", "what_changes": "the ligand", "about": "These values are gathered from the members' own records, and the series may have further members that aren't given here. A pair of members is compared in the methods that have both. The methods disagree on it if two put it in opposite orders, each by more than any stated margin, and it's otherwise too close to tell if one is within that margin. Signs are counted likewise. A percentage is null where the mean size is within the margin. Agreement between methods doesn't show that they're right.", "quantities": [{"quantity": "the energy to take up the last ligand from its acid, in eV", "methods_and_checks": ["A model of a step in thermal atomic layer etching. Materials and reagents are varied systematically, so this pair needn't be a known or workable etch. Each value is the energy of its equation's right side less the left, so a large positive one is a very unfavourable step. What isn't in square brackets is a gas. Each gas is the one written molecule, though some would condense or form dimers, as those of Al and Ga do strongly. Plane-wave PAW DFT, with no zero-point terms. Learned potentials proposed the structures, r²SCAN+rVV10 converged them, and any other method is a single point on those. RPBE has no dispersion term, so can put a state that dispersion binds, as it does a large adsorbed molecule, far too high. This sort missed our check against the temperatures at which chlorosilanes and TiCl₄ begin to etch fluoride powders, which tests only an order. Over 17 cases, the energy of an atom's whole removal from one flat face in r²SCAN+rVV10 put 28 of 38 like pairs (74%) in the measured order, where the mark was 75% and chance gives 50%. Those cases rest on seven slabs, and no other ligand or sort of surface was tested. With two or more ligands on the atom, one search alone can miss a far lower form. "], "members": [{"member": "Br", "note": "One of its states wasn't found as a sound minimum, though it may have one."}, {"member": "CF₃COO", "note": "[Sn with 2 CF₃COO] + CF₃COOH → [Sn with 3 CF₃COO] + HF. With 2 CF₃COO, 2 of the surface's own O have changed site. That state's energy includes this, on which the methods can differ much. By a learned potential, the surface with 2 CF₃COO on its Sn atom and 2 F fewer is metastable by about 2.2 eV. Its own record lists a doubt.", "r²SCAN+rVV10": 0.22, "HSE06-D3(BJ)": 0.46, "rev-vdW-DF2": 0.11, "RPBE": 0.94}, {"member": "CH₃", "note": "[Sn with 2 CH₃] + CH₄ → [Sn with 3 CH₃] + HF. With 2 CH₃, 2 of the surface's own O have changed site. That state's energy includes this, on which the methods can differ much. With 2 CH₃, the Sn atom has moved 2.8 Å from its site, and is already partly removed. With 3 CH₃, 2 of the surface's own O have changed site. That state's energy includes this, on which the methods can differ much. With 3 CH₃, the Sn atom has moved 5.4 Å from its site, and is already partly removed. By a learned potential, the surface with 2 CH₃ on its Sn atom and 2 F fewer is metastable by about 3.0 eV. Its own record lists a doubt.", "r²SCAN+rVV10": 1.98, "HSE06-D3(BJ)": 1.7, "rev-vdW-DF2": 1.66, "RPBE": 1.36, "ωB97M-V": 1.84}, {"member": "Cl", "note": "[Sn with 2 Cl] + HCl → [Sn with 3 Cl] + HF. With 2 Cl, 1 of the surface's own O has changed site. That state's energy includes this, on which the methods can differ much. With 2 Cl, the Sn atom has moved 2.6 Å from its site, and is already partly removed. With 3 Cl, 1 of the surface's own O has changed site. That state's energy includes this, on which the methods can differ much. With 3 Cl, the Sn atom has moved 2.7 Å from its site, and is already partly removed. By a learned potential, the surface with 2 Cl on its Sn atom and 2 F fewer is metastable by about 2.5 eV. Its own record lists a doubt.", "r²SCAN+rVV10": -0.1, "HSE06-D3(BJ)": -0.28, "rev-vdW-DF2": -0.17, "RPBE": -0.05, "ωB97M-V": -0.14}, {"member": "C₂H₅", "note": "[Sn with 2 C₂H₅] + C₂H₆ → [Sn with 3 C₂H₅] + HF. With 2 C₂H₅, 2 of the surface's own O have changed site. That state's energy includes this, on which the methods can differ much. With 2 C₂H₅, the Sn atom has moved 2.8 Å from its site, and is already partly removed. With 3 C₂H₅, 2 of the surface's own O have changed site. That state's energy includes this, on which the methods can differ much. With 3 C₂H₅, the Sn atom has moved 5.2 Å from its site, and is already partly removed. By a learned potential, the surface with 2 C₂H₅ on its Sn atom and 2 F fewer is metastable by about 3.0 eV. Its own record lists a doubt.", "r²SCAN+rVV10": 2.02, "HSE06-D3(BJ)": 1.73, "rev-vdW-DF2": 1.72, "RPBE": 1.65, "ωB97M-V": 1.9}, {"member": "H", "note": "[Sn with 2 H] + H₂ → [Sn with 3 H] + HF. With 2 H, 1 of the surface's own O has changed site. That state's energy includes this, on which the methods can differ much. With 3 H, 2 of the surface's own O have changed site. That state's energy includes this, on which the methods can differ much. With 3 H, the Sn atom has moved 5.9 Å from its site, and is already partly removed. By a learned potential, the surface with 3 H on its Sn atom and 3 F fewer is metastable by about 4.8 eV. Its own record lists a doubt.", "r²SCAN+rVV10": 1.87, "HSE06-D3(BJ)": 1.6, "rev-vdW-DF2": 1.33, "RPBE": 0.33, "ωB97M-V": 1.61}, {"member": "HCOO", "note": "[Sn with 2 HCOO] + HCOOH → [Sn with 3 HCOO] + HF. With 2 HCOO, 2 of the surface's own O have changed site. That state's energy includes this, on which the methods can differ much. By a learned potential, the surface with 2 HCOO on its Sn atom and 2 F fewer is metastable by about 3.2 eV. Its own record lists a doubt.", "r²SCAN+rVV10": 0.46, "HSE06-D3(BJ)": 0.7, "rev-vdW-DF2": 0.43, "RPBE": 1.25, "ωB97M-V": 0.5}, {"member": "I", "note": "One of its states wasn't found as a sound minimum, though it may have one."}, {"member": "Me₂amd", "note": "[Sn with 2 Me₂amd] + H(Me₂amd) → [Sn with 3 Me₂amd] + HF. With 2 Me₂amd, 2 of the surface's own O have changed site. That state's energy includes this, on which the methods can differ much. With 2 Me₂amd, the Sn atom has moved 2.2 Å from its site, and is already partly removed. With 3 Me₂amd, 2 of the surface's own O have changed site. That state's energy includes this, on which the methods can differ much. With 3 Me₂amd, the Sn atom has moved 4.2 Å from its site, and is already partly removed. Me₂amd is N,N'-dimethylacetamidinate. By a learned potential, the surface with 3 Me₂amd on its Sn atom and 3 F fewer is metastable by about 1.9 eV. Its own record lists a doubt.", "r²SCAN+rVV10": 1.23, "HSE06-D3(BJ)": 1.12, "rev-vdW-DF2": 1.07, "RPBE": 1.85}, {"member": "NH₂", "note": "[Sn with 2 NH₂] + NH₃ → [Sn with 3 NH₂] + HF. With 2 NH₂, 1 of the surface's own O has changed site. That state's energy includes this, on which the methods can differ much. With 3 NH₂, 2 of the surface's own O have changed site. That state's energy includes this, on which the methods can differ much. With 3 NH₂, the Sn atom has moved 4.8 Å from its site, and is already partly removed. By a learned potential, the surface with 3 NH₂ on its Sn atom and 3 F fewer is metastable by about 3.1 eV. Its own record lists a doubt.", "r²SCAN+rVV10": 1.11, "HSE06-D3(BJ)": 0.8, "rev-vdW-DF2": 0.8, "RPBE": 0.27, "ωB97M-V": 0.96}, {"member": "NMe₂", "note": "One of its states wasn't found as a sound minimum, though it may have one."}, {"member": "OCH₃", "note": "[Sn with 2 OCH₃] + CH₃OH → [Sn with 3 OCH₃] + HF. With 2 OCH₃, 1 of the surface's own O has changed site. That state's energy includes this, on which the methods can differ much. With 3 OCH₃, 2 of the surface's own O have changed site. That state's energy includes this, on which the methods can differ much. With 3 OCH₃, the Sn atom has moved 2.5 Å from its site, and is already partly removed. By a learned potential, the surface with 3 OCH₃ on its Sn atom and 3 F fewer is metastable by about 2.8 eV. Its own record lists a doubt.", "r²SCAN+rVV10": 1.13, "HSE06-D3(BJ)": 0.91, "rev-vdW-DF2": 0.66, "RPBE": -0.16}, {"member": "OiPr", "note": "[Sn with 2 OiPr] + iPrOH → [Sn with 3 OiPr] + HF. With 2 OiPr, 1 of the surface's own O has changed site. That state's energy includes this, on which the methods can differ much. With 3 OiPr, 2 of the surface's own O have changed site. That state's energy includes this, on which the methods can differ much. With 3 OiPr, the Sn atom has moved 2.6 Å from its site, and is already partly removed. OiPr is isopropoxide. By a learned potential, the surface with 3 OiPr on its Sn atom and 3 F fewer is metastable by about 2.6 eV. Its own record lists a doubt.", "r²SCAN+rVV10": 0.58, "HSE06-D3(BJ)": 0.35, "rev-vdW-DF2": 0.4, "RPBE": 0.41}, {"member": "SCH₃", "note": "[Sn with 2 SCH₃] + CH₃SH → [Sn with 3 SCH₃] + HF. With 2 SCH₃, 2 of the surface's own O have changed site. That state's energy includes this, on which the methods can differ much. With 3 SCH₃, 2 of the surface's own O have changed site. That state's energy includes this, on which the methods can differ much. By a learned potential, the surface with 2 SCH₃ on its Sn atom and 2 F fewer is metastable by about 2.5 eV. Its own record lists a doubt.", "r²SCAN+rVV10": -0.03, "HSE06-D3(BJ)": -0.2, "rev-vdW-DF2": -0.24, "RPBE": 0.2}, {"member": "acac", "note": "[Sn with 2 acac] + Hacac → [Sn with 3 acac] + HF. With 2 acac, 2 of the surface's own O have changed site. That state's energy includes this, on which the methods can differ much. With 2 acac, the Sn atom has moved 2.1 Å from its site, and is already partly removed. With 3 acac, 2 of the surface's own O have changed site. That state's energy includes this, on which the methods can differ much. With 3 acac, the Sn atom has moved 6.3 Å from its site, and is already partly removed. acac is acetylacetonate. By a learned potential, the surface with 3 acac on its Sn atom and 3 F fewer is metastable by about 0.4 eV. Its own record lists a doubt.", "r²SCAN+rVV10": 0.4, "HSE06-D3(BJ)": 0.37, "rev-vdW-DF2": 0.44, "RPBE": 1.14, "ωB97M-V": 0.25}, {"member": "acnac", "note": "[Sn with 2 acnac] + Hacnac → [Sn with 3 acnac] + HF. With 2 acnac, 2 of the surface's own O have changed site. That state's energy includes this, on which the methods can differ much. With 2 acnac, the Sn atom has moved 2.2 Å from its site, and is already partly removed. With 3 acnac, 2 of the surface's own O have changed site. That state's energy includes this, on which the methods can differ much. With 3 acnac, the Sn atom has moved 6.3 Å from its site, and is already partly removed. acnac is 4-iminopent-2-en-2-olate. By a learned potential, the surface with 3 acnac on its Sn atom and 3 F fewer is metastable by about 0.3 eV. Its own record lists a doubt.", "r²SCAN+rVV10": -0.15, "HSE06-D3(BJ)": -0.28, "rev-vdW-DF2": -0.1, "RPBE": 0.72}, {"member": "dmae", "note": "[Sn with 2 dmae] + Hdmae → [Sn with 3 dmae] + HF. With 2 dmae, 2 of the surface's own O have changed site. That state's energy includes this, on which the methods can differ much. With 2 dmae, the Sn atom has moved 3.8 Å from its site, and is already partly removed. With 3 dmae, 2 of the surface's own O have changed site. That state's energy includes this, on which the methods can differ much. With 3 dmae, the Sn atom has moved 4.3 Å from its site, and is already partly removed. dmae is 2-dimethylaminoethoxide. By a learned potential, the surface with 2 dmae on its Sn atom and 2 F fewer is metastable by about 2.8 eV. Its own record lists a doubt.", "r²SCAN+rVV10": -0.14, "HSE06-D3(BJ)": -0.12, "rev-vdW-DF2": -0.13, "RPBE": 1.0, "ωB97M-V": -0.25}, {"member": "hfac", "note": "[Sn with 2 hfac] + Hhfac → [Sn with 3 hfac] + HF. With 2 hfac, 2 of the surface's own O have changed site. That state's energy includes this, on which the methods can differ much. With 2 hfac, the Sn atom has moved 2.0 Å from its site, and is already partly removed. With 3 hfac, 2 of the surface's own O have changed site. That state's energy includes this, on which the methods can differ much. With 3 hfac, the Sn atom has moved 6.3 Å from its site, and is already partly removed. hfac is hexafluoroacetylacetonate. By a learned potential, the surface with 3 hfac on its Sn atom and 3 F fewer is metastable by about 1.4 eV. Its own record lists a doubt.", "r²SCAN+rVV10": 0.3, "HSE06-D3(BJ)": 0.57, "rev-vdW-DF2": 0.46, "RPBE": 1.44, "ωB97M-V": 0.22}, {"member": "tfac", "note": "[Sn with 2 tfac] + Htfac → [Sn with 3 tfac] + HF. With 2 tfac, 2 of the surface's own O have changed site. That state's energy includes this, on which the methods can differ much. With 2 tfac, the Sn atom has moved 2.1 Å from its site, and is already partly removed. With 3 tfac, 2 of the surface's own O have changed site. That state's energy includes this, on which the methods can differ much. With 3 tfac, the Sn atom has moved 6.3 Å from its site, and is already partly removed. tfac is trifluoroacetylacetonate. By a learned potential, the surface with 2 tfac on its Sn atom and 2 F fewer is metastable by about 0.8 eV. Its own record lists a doubt.", "r²SCAN+rVV10": 0.22, "HSE06-D3(BJ)": 0.2, "rev-vdW-DF2": 0.3, "RPBE": 0.99, "ωB97M-V": 0.05}], "agreement": {"margin": 0.03, "all methods but RPBE": {"on_each_member's_sign": {"agree": 15, "disagree": 0, "too_close_to_tell": 1}, "on_each_pair's_order": {"agree": 103, "disagree": 13, "too_close_to_tell": 4}}, "all methods": {"on_each_member's_sign": {"agree": 12, "disagree": 4}, "on_each_pair's_order": {"agree": 68, "disagree": 48, "too_close_to_tell": 4}}, "HSE06-D3(BJ) against r²SCAN+rVV10": {"on_each_member's_sign": {"agree": 15, "disagree": 0, "too_close_to_tell": 1}, "on_each_pair's_order": {"agree": 107, "disagree": 7, "too_close_to_tell": 6}, "mean_difference": -0.0919, "mean_absolute_difference_as_percent_of_the_mean_size": 25.2, "mean_absolute_difference_in_changes_between_members_as_percent_of_their_mean_size": 25.4}, "rev-vdW-DF2 against r²SCAN+rVV10": {"on_each_member's_sign": {"agree": 15, "disagree": 0, "too_close_to_tell": 1}, "on_each_pair's_order": {"agree": 106, "disagree": 7, "too_close_to_tell": 7}, "mean_difference": -0.147, "mean_absolute_difference_as_percent_of_the_mean_size": 25.5, "mean_absolute_difference_in_changes_between_members_as_percent_of_their_mean_size": 27.0}, "ωB97M-V against r²SCAN+rVV10": {"on_each_member's_sign": {"agree": 10, "disagree": 0}, "on_each_pair's_order": {"agree": 44, "disagree": 0, "too_close_to_tell": 1}, "mean_difference": -0.118, "mean_absolute_difference_as_percent_of_the_mean_size": 14.7, "mean_absolute_difference_in_changes_between_members_as_percent_of_their_mean_size": 9.2}, "RPBE against r²SCAN+rVV10": {"on_each_member's_sign": {"agree": 12, "disagree": 3, "too_close_to_tell": 1}, "on_each_pair's_order": {"agree": 72, "disagree": 44, "too_close_to_tell": 4}, "mean_difference": 0.14, "mean_absolute_difference_as_percent_of_the_mean_size": 99.7, "mean_absolute_difference_in_changes_between_members_as_percent_of_their_mean_size": 112.8}}}, {"quantity": "the energy for the atom to leave with its ligands, in eV", "methods_and_checks": ["A model of a step in thermal atomic layer etching. Materials and reagents are varied systematically, so this pair needn't be a known or workable etch. Each value is the energy of its equation's right side less the left, so a large positive one is a very unfavourable step. What isn't in square brackets is a gas. Each gas is the one written molecule, though some would condense or form dimers, as those of Al and Ga do strongly. Plane-wave PAW DFT, with no zero-point terms. Learned potentials proposed the structures, r²SCAN+rVV10 converged them, and any other method is a single point on those. RPBE has no dispersion term, so can put a state that dispersion binds, as it does a large adsorbed molecule, far too high. This sort missed our check against the temperatures at which chlorosilanes and TiCl₄ begin to etch fluoride powders, which tests only an order. Over 17 cases, the energy of an atom's whole removal from one flat face in r²SCAN+rVV10 put 28 of 38 like pairs (74%) in the measured order, where the mark was 75% and chance gives 50%. Those cases rest on seven slabs, and no other ligand or sort of surface was tested. With two or more ligands on the atom, one search alone can miss a far lower form. "], "members": [{"member": "Br", "note": "One of its states wasn't found as a sound minimum, though it may have one."}, {"member": "CF₃COO", "note": "[Sn with 3 CF₃COO] → [vacancy] + SnF(CF₃COO)₃. By a learned potential, the surface with 3 CF₃COO on its Sn atom and 3 F fewer is metastable by about 0.7 eV. Its own record lists a doubt.", "r²SCAN+rVV10": 4.71, "HSE06-D3(BJ)": 4.43, "rev-vdW-DF2": 3.7, "RPBE": 0.77}, {"member": "CH₃", "note": "[Sn with 3 CH₃] → [vacancy] + SnF(CH₃)₃. With 3 CH₃, 2 of the surface's own O have changed site. That state's energy includes this, on which the methods can differ much. With 3 CH₃, the Sn atom has moved 5.4 Å from its site, and is already partly removed. By a learned potential, the surface with 3 CH₃ on its Sn atom and 3 F fewer is metastable by about 2.6 eV. Its own record lists a doubt.", "r²SCAN+rVV10": 2.52, "HSE06-D3(BJ)": 2.6, "rev-vdW-DF2": 2.09, "RPBE": 0.89, "ωB97M-V": 2.6}, {"member": "Cl", "note": "[Sn with 3 Cl] → [vacancy] + SnFCl₃. With 3 Cl, 1 of the surface's own O has changed site. That state's energy includes this, on which the methods can differ much. With 3 Cl, the Sn atom has moved 2.7 Å from its site, and is already partly removed. By a learned potential, the surface with 3 Cl on its Sn atom and 3 F fewer is metastable by about 2.3 eV. Its own record lists a doubt.", "r²SCAN+rVV10": 2.75, "HSE06-D3(BJ)": 2.78, "rev-vdW-DF2": 2.13, "RPBE": 0.57, "ωB97M-V": 2.78}, {"member": "C₂H₅", "note": "[Sn with 3 C₂H₅] → [vacancy] + SnF(C₂H₅)₃. With 3 C₂H₅, 2 of the surface's own O have changed site. That state's energy includes this, on which the methods can differ much. With 3 C₂H₅, the Sn atom has moved 5.2 Å from its site, and is already partly removed. By a learned potential, the surface with 3 C₂H₅ on its Sn atom and 3 F fewer is metastable by about 2.2 eV. Its own record lists a doubt.", "r²SCAN+rVV10": 2.75, "HSE06-D3(BJ)": 2.86, "rev-vdW-DF2": 2.27, "RPBE": 0.67, "ωB97M-V": 2.83}, {"member": "H", "note": "[Sn with 3 H] → [vacancy] + SnH₃F. With 3 H, 2 of the surface's own O have changed site. That state's energy includes this, on which the methods can differ much. With 3 H, the Sn atom has moved 5.9 Å from its site, and is already partly removed. By a learned potential, the surface with 3 H on its Sn atom and 3 F fewer is metastable by about 4.8 eV. Its own record lists a doubt.", "r²SCAN+rVV10": 2.11, "HSE06-D3(BJ)": 2.17, "rev-vdW-DF2": 1.73, "RPBE": 0.94, "ωB97M-V": 2.19}, {"member": "HCOO", "note": "[Sn with 3 HCOO] → [vacancy] + SnF(HCOO)₃. By a learned potential, the surface with 3 HCOO on its Sn atom and 3 F fewer is metastable by about 3.2 eV. Its own record lists a doubt.", "r²SCAN+rVV10": 4.29, "HSE06-D3(BJ)": 4.04, "rev-vdW-DF2": 3.25, "RPBE": 0.5, "ωB97M-V": 4.42}, {"member": "I", "note": "One of its states wasn't found as a sound minimum, though it may have one."}, {"member": "Me₂amd", "note": "[Sn with 3 Me₂amd] → [vacancy] + SnF(Me₂amd)₃. With 3 Me₂amd, 2 of the surface's own O have changed site. That state's energy includes this, on which the methods can differ much. With 3 Me₂amd, the Sn atom has moved 4.2 Å from its site, and is already partly removed. By a learned potential, the surface with 3 Me₂amd on its Sn atom and 3 F fewer is metastable by about 1.9 eV. Its own record lists a doubt.", "r²SCAN+rVV10": 4.48, "HSE06-D3(BJ)": 4.46, "rev-vdW-DF2": 3.65, "RPBE": 0.22}, {"member": "NH₂", "note": "[Sn with 3 NH₂] → [vacancy] + SnF(NH₂)₃. With 3 NH₂, 2 of the surface's own O have changed site. That state's energy includes this, on which the methods can differ much. With 3 NH₂, the Sn atom has moved 4.8 Å from its site, and is already partly removed. By a learned potential, the surface with 3 NH₂ on its Sn atom and 3 F fewer is metastable by about 3.1 eV. Its own record lists a doubt.", "r²SCAN+rVV10": 4.02, "HSE06-D3(BJ)": 4.04, "rev-vdW-DF2": 3.42, "RPBE": 2.03, "ωB97M-V": 4.06}, {"member": "NMe₂", "note": "One of its states wasn't found as a sound minimum, though it may have one."}, {"member": "OCH₃", "note": "[Sn with 3 OCH₃] → [vacancy] + SnF(OCH₃)₃. With 3 OCH₃, 2 of the surface's own O have changed site. That state's energy includes this, on which the methods can differ much. With 3 OCH₃, the Sn atom has moved 2.5 Å from its site, and is already partly removed. By a learned potential, the surface with 3 OCH₃ on its Sn atom and 3 F fewer is metastable by about 2.8 eV. Its own record lists a doubt.", "r²SCAN+rVV10": 3.88, "HSE06-D3(BJ)": 3.82, "rev-vdW-DF2": 3.12, "RPBE": 1.22, "ωB97M-V": 3.91}, {"member": "OiPr", "note": "[Sn with 3 OiPr] → [vacancy] + SnF(OiPr)₃. With 3 OiPr, 2 of the surface's own O have changed site. That state's energy includes this, on which the methods can differ much. With 3 OiPr, the Sn atom has moved 2.6 Å from its site, and is already partly removed. By a learned potential, the surface with 3 OiPr on its Sn atom and 3 F fewer is metastable by about 2.6 eV. Its own record lists a doubt.", "r²SCAN+rVV10": 4.15, "HSE06-D3(BJ)": 4.17, "rev-vdW-DF2": 3.38, "RPBE": 0.89}, {"member": "SCH₃", "note": "[Sn with 3 SCH₃] → [vacancy] + SnF(SCH₃)₃. With 3 SCH₃, 2 of the surface's own O have changed site. That state's energy includes this, on which the methods can differ much. By a learned potential, the surface with 3 SCH₃ on its Sn atom and 3 F fewer is metastable by about 2.0 eV. Its own record lists a doubt.", "r²SCAN+rVV10": 4.09, "HSE06-D3(BJ)": 4.15, "rev-vdW-DF2": 3.49, "RPBE": 0.97}, {"member": "acac", "note": "[Sn with 3 acac] → [vacancy] + SnF(acac)₃. With 3 acac, 2 of the surface's own O have changed site. That state's energy includes this, on which the methods can differ much. With 3 acac, the Sn atom has moved 6.3 Å from its site, and is already partly removed. By a learned potential, the surface with 3 acac on its Sn atom and 3 F fewer is metastable by about 0.4 eV. Its own record lists a doubt.", "r²SCAN+rVV10": 4.83, "HSE06-D3(BJ)": 4.9, "rev-vdW-DF2": 3.84, "RPBE": 0.63, "ωB97M-V": 5.13}, {"member": "acnac", "note": "[Sn with 3 acnac] → [vacancy] + SnF(acnac)₃. With 3 acnac, 2 of the surface's own O have changed site. That state's energy includes this, on which the methods can differ much. With 3 acnac, the Sn atom has moved 6.3 Å from its site, and is already partly removed. By a learned potential, the surface with 3 acnac on its Sn atom and 3 F fewer is metastable by about 0.3 eV. Its own record lists a doubt.", "r²SCAN+rVV10": 5.93, "HSE06-D3(BJ)": 6.02, "rev-vdW-DF2": 4.95, "RPBE": 1.51, "ωB97M-V": 6.2}, {"member": "dmae", "note": "[Sn with 3 dmae] → [vacancy] + SnF(dmae)₃. With 3 dmae, 2 of the surface's own O have changed site. That state's energy includes this, on which the methods can differ much. With 3 dmae, the Sn atom has moved 4.3 Å from its site, and is already partly removed. By a learned potential, the surface with 3 dmae on its Sn atom and 3 F fewer is metastable by about 1.9 eV. Its own record lists a doubt.", "r²SCAN+rVV10": 4.82, "HSE06-D3(BJ)": 4.72, "rev-vdW-DF2": 3.91, "RPBE": 0.34, "ωB97M-V": 5.09}, {"member": "hfac", "note": "[Sn with 3 hfac] → [vacancy] + SnF(hfac)₃. With 3 hfac, 2 of the surface's own O have changed site. That state's energy includes this, on which the methods can differ much. With 3 hfac, the Sn atom has moved 6.3 Å from its site, and is already partly removed. By a learned potential, the surface with 3 hfac on its Sn atom and 3 F fewer is metastable by about 1.4 eV. Its own record lists a doubt.", "r²SCAN+rVV10": 4.19, "HSE06-D3(BJ)": 3.76, "rev-vdW-DF2": 2.93, "RPBE": -0.69, "ωB97M-V": 4.39}, {"member": "tfac", "note": "[Sn with 3 tfac] → [vacancy] + SnF(tfac)₃. With 3 tfac, 2 of the surface's own O have changed site. That state's energy includes this, on which the methods can differ much. With 3 tfac, the Sn atom has moved 6.3 Å from its site, and is already partly removed. Its own record lists a doubt.", "r²SCAN+rVV10": 4.64, "HSE06-D3(BJ)": 4.59, "rev-vdW-DF2": 3.58, "RPBE": 0.45, "ωB97M-V": 4.91}], "agreement": {"margin": 0.03, "all methods but RPBE": {"on_each_member's_sign": {"agree": 16, "disagree": 0}, "on_each_pair's_order": {"agree": 105, "disagree": 12, "too_close_to_tell": 3}}, "all methods": {"on_each_member's_sign": {"agree": 15, "disagree": 1}, "on_each_pair's_order": {"agree": 41, "disagree": 74, "too_close_to_tell": 5}}, "HSE06-D3(BJ) against r²SCAN+rVV10": {"on_each_member's_sign": {"agree": 16, "disagree": 0}, "on_each_pair's_order": {"agree": 108, "disagree": 7, "too_close_to_tell": 5}, "mean_difference": -0.0406, "mean_absolute_difference_as_percent_of_the_mean_size": 2.7, "mean_absolute_difference_in_changes_between_members_as_percent_of_their_mean_size": 14.4}, "rev-vdW-DF2 against r²SCAN+rVV10": {"on_each_member's_sign": {"agree": 16, "disagree": 0}, "on_each_pair's_order": {"agree": 108, "disagree": 10, "too_close_to_tell": 2}, "mean_difference": -0.795, "mean_absolute_difference_as_percent_of_the_mean_size": 19.8, "mean_absolute_difference_in_changes_between_members_as_percent_of_their_mean_size": 26.7}, "ωB97M-V against r²SCAN+rVV10": {"on_each_member's_sign": {"agree": 12, "disagree": 0}, "on_each_pair's_order": {"agree": 63, "disagree": 0, "too_close_to_tell": 3}, "mean_difference": 0.148, "mean_absolute_difference_as_percent_of_the_mean_size": 3.8, "mean_absolute_difference_in_changes_between_members_as_percent_of_their_mean_size": 9.2}, "RPBE against r²SCAN+rVV10": {"on_each_member's_sign": {"agree": 15, "disagree": 1}, "on_each_pair's_order": {"agree": 45, "disagree": 71, "too_close_to_tell": 4}, "mean_difference": -3.27, "mean_absolute_difference_as_percent_of_the_mean_size": 81.4, "mean_absolute_difference_in_changes_between_members_as_percent_of_their_mean_size": 120.5}}}, {"quantity": "the energy of the whole removal from this site, in eV", "methods_and_checks": ["A model of a step in thermal atomic layer etching. Materials and reagents are varied systematically, so this pair needn't be a known or workable etch. Each value is the energy of its equation's right side less the left, so a large positive one is a very unfavourable step. What isn't in square brackets is a gas. Each gas is the one written molecule, though some would condense or form dimers, as those of Al and Ga do strongly. Plane-wave PAW DFT, with no zero-point terms. Learned potentials proposed the structures, r²SCAN+rVV10 converged them, and any other method is a single point on those. RPBE has no dispersion term, so can put a state that dispersion binds, as it does a large adsorbed molecule, far too high. This sort missed our check against the temperatures at which chlorosilanes and TiCl₄ begin to etch fluoride powders, which tests only an order. Over 17 cases, the energy of an atom's whole removal from one flat face in r²SCAN+rVV10 put 28 of 38 like pairs (74%) in the measured order, where the mark was 75% and chance gives 50%. Those cases rest on seven slabs, and no other ligand or sort of surface was tested. With two or more ligands on the atom, one search alone can miss a far lower form. "], "members": [{"member": "Br", "note": "[surface] + 3 HBr → [vacancy] + SnFBr₃ + 3 HF. Its own record lists a doubt.", "r²SCAN+rVV10": 4.28, "HSE06-D3(BJ)": 3.74, "rev-vdW-DF2": 3.0, "RPBE": 1.06, "ωB97M-V": 4.25}, {"member": "CF₃COO", "note": "[surface] + 3 CF₃COOH → [vacancy] + SnF(CF₃COO)₃ + 3 HF. Its own record lists a doubt.", "r²SCAN+rVV10": 5.58, "HSE06-D3(BJ)": 5.55, "rev-vdW-DF2": 4.46, "RPBE": 2.99, "ωB97M-V": 5.74}, {"member": "CH₃", "note": "[surface] + 3 CH₄ → [vacancy] + SnF(CH₃)₃ + 3 HF. Its own record lists a doubt.", "r²SCAN+rVV10": 8.11, "HSE06-D3(BJ)": 7.42, "rev-vdW-DF2": 6.6, "RPBE": 4.69, "ωB97M-V": 7.83}, {"member": "Cl", "note": "[surface] + 3 HCl → [vacancy] + SnFCl₃ + 3 HF. Its own record lists a doubt.", "r²SCAN+rVV10": 4.82, "HSE06-D3(BJ)": 4.33, "rev-vdW-DF2": 3.55, "RPBE": 1.6, "ωB97M-V": 4.76}, {"member": "C₂H₅", "note": "[surface] + 3 C₂H₆ → [vacancy] + SnF(C₂H₅)₃ + 3 HF. Its own record lists a doubt.", "r²SCAN+rVV10": 8.19, "HSE06-D3(BJ)": 7.53, "rev-vdW-DF2": 6.66, "RPBE": 4.92, "ωB97M-V": 7.95}, {"member": "H", "note": "[surface] + 3 H₂ → [vacancy] + SnH₃F + 3 HF. Its own record lists a doubt.", "r²SCAN+rVV10": 7.05, "HSE06-D3(BJ)": 6.26, "rev-vdW-DF2": 5.64, "RPBE": 3.48, "ωB97M-V": 6.71}, {"member": "HCOO", "note": "[surface] + 3 HCOOH → [vacancy] + SnF(HCOO)₃ + 3 HF. Its own record lists a doubt.", "r²SCAN+rVV10": 5.34, "HSE06-D3(BJ)": 5.32, "rev-vdW-DF2": 4.24, "RPBE": 2.76, "ωB97M-V": 5.49}, {"member": "I", "note": "[surface] + 3 HI → [vacancy] + SnFI₃ + 3 HF. Its own record lists a doubt.", "r²SCAN+rVV10": 3.99, "HSE06-D3(BJ)": 3.36, "rev-vdW-DF2": 2.7, "RPBE": 0.77, "ωB97M-V": 3.98}, {"member": "Me₂amd", "note": "[surface] + 3 H(Me₂amd) → [vacancy] + SnF(Me₂amd)₃ + 3 HF. Its own record lists a doubt.", "r²SCAN+rVV10": 5.91, "HSE06-D3(BJ)": 5.56, "rev-vdW-DF2": 4.66, "RPBE": 3.57, "ωB97M-V": 5.91}, {"member": "NH₂", "note": "[surface] + 3 NH₃ → [vacancy] + SnF(NH₂)₃ + 3 HF. Its own record lists a doubt.", "r²SCAN+rVV10": 7.43, "HSE06-D3(BJ)": 6.92, "rev-vdW-DF2": 6.01, "RPBE": 4.14, "ωB97M-V": 7.26}, {"member": "NMe₂", "note": "[surface] + 3 HNMe₂ → [vacancy] + SnF(NMe₂)₃ + 3 HF. Its own record lists a doubt.", "r²SCAN+rVV10": 7.53, "HSE06-D3(BJ)": 7.05, "rev-vdW-DF2": 6.06, "RPBE": 4.58, "ωB97M-V": 7.37}, {"member": "OCH₃", "note": "[surface] + 3 CH₃OH → [vacancy] + SnF(OCH₃)₃ + 3 HF. Its own record lists a doubt.", "r²SCAN+rVV10": 6.8, "HSE06-D3(BJ)": 6.49, "rev-vdW-DF2": 5.42, "RPBE": 3.65, "ωB97M-V": 6.78}, {"member": "OiPr", "note": "[surface] + 3 iPrOH → [vacancy] + SnF(OiPr)₃ + 3 HF. Its own record lists a doubt.", "r²SCAN+rVV10": 6.58, "HSE06-D3(BJ)": 6.3, "rev-vdW-DF2": 5.25, "RPBE": 3.73, "ωB97M-V": 6.57}, {"member": "SCH₃", "note": "[surface] + 3 CH₃SH → [vacancy] + SnF(SCH₃)₃ + 3 HF. Its own record lists a doubt.", "r²SCAN+rVV10": 5.38, "HSE06-D3(BJ)": 4.81, "rev-vdW-DF2": 3.99, "RPBE": 2.24, "ωB97M-V": 5.37}, {"member": "acac", "note": "[surface] + 3 Hacac → [vacancy] + SnF(acac)₃ + 3 HF. Its own record lists a doubt.", "r²SCAN+rVV10": 5.6, "HSE06-D3(BJ)": 5.55, "rev-vdW-DF2": 4.66, "RPBE": 3.53, "ωB97M-V": 5.54}, {"member": "acnac", "note": "[surface] + 3 Hacnac → [vacancy] + SnF(acnac)₃ + 3 HF. Its own record lists a doubt.", "r²SCAN+rVV10": 5.71, "HSE06-D3(BJ)": 5.52, "rev-vdW-DF2": 4.68, "RPBE": 3.62, "ωB97M-V": 5.66}, {"member": "dmae", "note": "[surface] + 3 Hdmae → [vacancy] + SnF(dmae)₃ + 3 HF. Its own record lists a doubt.", "r²SCAN+rVV10": 5.14, "HSE06-D3(BJ)": 5.08, "rev-vdW-DF2": 4.04, "RPBE": 3.36, "ωB97M-V": 5.16}, {"member": "hfac", "note": "[surface] + 3 Hhfac → [vacancy] + SnF(hfac)₃ + 3 HF. Its own record lists a doubt.", "r²SCAN+rVV10": 5.41, "HSE06-D3(BJ)": 5.41, "rev-vdW-DF2": 4.49, "RPBE": 3.42, "ωB97M-V": 5.45}, {"member": "tfac", "note": "[surface] + 3 Htfac → [vacancy] + SnF(tfac)₃ + 3 HF. Its own record lists a doubt.", "r²SCAN+rVV10": 5.51, "HSE06-D3(BJ)": 5.47, "rev-vdW-DF2": 4.59, "RPBE": 3.57, "ωB97M-V": 5.42}], "agreement": {"margin": 0.03, "all methods but RPBE": {"on_each_member's_sign": {"agree": 19, "disagree": 0}, "on_each_pair's_order": {"agree": 155, "disagree": 9, "too_close_to_tell": 7}}, "all methods": {"on_each_member's_sign": {"agree": 19, "disagree": 0}, "on_each_pair's_order": {"agree": 145, "disagree": 19, "too_close_to_tell": 7}}, "HSE06-D3(BJ) against r²SCAN+rVV10": {"on_each_member's_sign": {"agree": 19, "disagree": 0}, "on_each_pair's_order": {"agree": 161, "disagree": 4, "too_close_to_tell": 6}, "mean_difference": -0.352, "mean_absolute_difference_as_percent_of_the_mean_size": 5.8, "mean_absolute_difference_in_changes_between_members_as_percent_of_their_mean_size": 22.1}, "rev-vdW-DF2 against r²SCAN+rVV10": {"on_each_member's_sign": {"agree": 19, "disagree": 0}, "on_each_pair's_order": {"agree": 162, "disagree": 3, "too_close_to_tell": 6}, "mean_difference": -1.25, "mean_absolute_difference_as_percent_of_the_mean_size": 20.7, "mean_absolute_difference_in_changes_between_members_as_percent_of_their_mean_size": 16.6}, "ωB97M-V against r²SCAN+rVV10": {"on_each_member's_sign": {"agree": 19, "disagree": 0}, "on_each_pair's_order": {"agree": 163, "disagree": 5, "too_close_to_tell": 3}, "mean_difference": -0.0611, "mean_absolute_difference_as_percent_of_the_mean_size": 1.7, "mean_absolute_difference_in_changes_between_members_as_percent_of_their_mean_size": 10.4}, "RPBE against r²SCAN+rVV10": {"on_each_member's_sign": {"agree": 19, "disagree": 0}, "on_each_pair's_order": {"agree": 152, "disagree": 15, "too_close_to_tell": 4}, "mean_difference": -2.77, "mean_absolute_difference_as_percent_of_the_mean_size": 46.1, "mean_absolute_difference_in_changes_between_members_as_percent_of_their_mean_size": 47.4}}}]}